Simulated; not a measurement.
{"step": "a step that breaks F243–H244 and forms As5–H244, which the search gave in place of As• + HF → As–F + H", "site": "a dangling bond on As, backed by two Ga and one As", "place": "1.6 Å into the GaAs from interface 2, the lower As-terminated (001) face of GaAs under Al₂O₃", "stack": "Al₂O₃ on As-terminated GaAs(001)", "model": "The clean cell has 242 atoms and is 11.3 × 11.3 Å in the plane. It repeats 19 Å of GaAs and 12 Å of amorphous Al₂O₃, with no vacuum. The cell is a periodic stack of 19 Å of GaAs(001), at its own r²SCAN lattice in the plane, and 12 Å of amorphous Al₂O₃, of about 3.1 g/cm³. The channel's two faces have 12 As–Al and 4 As–H bonds, and 4 As–As between their own atoms. The film has just enough oxygen to close every shell. The learned potentials NEP89 and PET-MAD melted the film and cooled it over about 110 ps, with restraints that kept the faces' chosen bonds, the layers and a small dipole, and kept it from crystallising. It was chosen from several such quenches for a clean gap and a weak field in the channel, in r²SCAN. r²SCAN made and undid 24 defects in it, to let it settle, and relaxed its atoms and its period. A real interface has many local structures, and this is only one model. Its faces' As was allowed to bond to the film's metal but not to O, which sets a large dipole. Eight As atoms there are threefold. In HSE06 the film's bands, and probably its defects' levels with them, lie 1.0 eV lower against the channel than on a cation-terminated (001) face, and the barrier for electrons is 0.4 eV in place of 1.4. Measured barriers are nearer the latter.", "method": "Plane-wave PAW DFT in our DFT code, with waves that fade out about a cutoff of 510 eV and end at 561, the one k-point (¼, ¼, ¼) and 0.01 eV of Gaussian smearing. A model of springs sketched routes for this step, with its possible partners and the sides from which they meet. PET-MAD and another learned potential followed those, and proposed 2 routes. The meta-GGA r²SCAN took a single point at each one's top, and relaxed the ends of each, with all atoms free in a fixed lattice. It ran a climbing-image nudged elastic band of five inner images on 1 of them. The screened hybrid HSE06 then relaxed that route's ends and band again. The values in the double range-separated hybrid HISS and the long-range corrected hybrid LC-ωPBE are single points on HSE06's structures. The values in r²SCAN+rVV10 and the GGA RPBE are single points on r²SCAN's structures. The periodic images of each stage's fitted dipole are removed by this study's own model of layered dielectrics. Every functional's start, top and end were solved with a search for lower electronic states. This is one step at one site of one model, and another mechanism can be lower. The energies have no vibrations, tunnelling or temperature.", "known_errors": "Against 10 measured activation energies of H₂'s reaction with dangling bonds and of the H's loss, with zero-point terms, HSE06 was 0.35 eV off on average (16% of their size). That missed our marks, but beat predicting no change between like cases. The others' mean misses were: HISS 0.36 eV (17%), r²SCAN 0.39 eV (18%). At the Si and Ge of a channel, its barriers counted from H₂ in the gas were on average 0.33 eV too low (21%), and its energies to free an H atom 0.48 eV too high (18%). Some of the measured barriers count from H₂ dissolved in the oxide, which could move that first error by 0.1 eV (6%) either way. Those are all in Si, SiGe, SiC or SiO₂, and no other material's, passivant's or step's energy was checked. In 162 cases drawn at random, a wider search from another seed found a top over 0.1 eV lower in r²SCAN for 11, by up to 1.05 eV (65% of its barrier). In 124 cases, VASP's r²SCAN barrier on the same structures differed by 0.01 eV on average (0.9%).", "notes": ["The path was begun for the named step, so a more direct one between these ends can be much lower.", "In HSE06 and r²SCAN the step between the relaxed ends differs from its name, as As5–F243 is parted at both ends.", "In HSE06 and r²SCAN the H that is given off ends bonded to As5, and not as a free atom.", "In HSE06, HISS, LC-ωPBE, r²SCAN, r²SCAN+rVV10 and RPBE the start has spin or a change of bonds elsewhere in the stack. Its energy then depends on this thin cell, so no barrier or reaction energy uses it.", "In HSE06, HISS, LC-ωPBE, r²SCAN, r²SCAN+rVV10 and RPBE the top has spin or a change of bonds elsewhere in the stack. Its energy then depends on this thin cell, so no barrier or reaction energy uses it.", "In HSE06, HISS, LC-ωPBE, r²SCAN, r²SCAN+rVV10 and RPBE the end has spin or a change of bonds elsewhere in the stack. Its energy then depends on this thin cell, so no barrier or reaction energy uses it."], "conventions": "The reaction energy is the end's less the start's. Each is this route's own local minimum, with the reactants or the products side by side, and their lowest form can lie well under it. Atoms keep their numbers in the clean stack, but for added ones and the site's own H, which follow those, and z runs across the layers. Each near atom is given in one periodic image, so a bond may cross the cell's edge. An IAO charge is an atom's charge in our DFT code's intrinsic atomic orbitals.", "bonds_in_HSE06": {"broken": ["F243–H244"], "formed": ["As5–H244"]}, "paths": {"HSE06": {"distance_along_it_angstrom": [0.0, 0.55, 1.01, 1.44, 1.86, 2.37, 2.74], "uncorrected_energy_eV": [0.0, 0.04, 0.25, -0.11, -0.43, -0.58, -0.6], "lengths_angstrom": {"As5–F243": [3.13, 3.02, 2.92, 3.1, 3.24, 3.34, 3.4], "As5–H244": [2.2, 2.08, 1.74, 1.54, 1.51, 1.51, 1.51], "F243–H244": [0.97, 0.99, 1.26, 1.78, 2.23, 2.71, 2.87]}}, "r²SCAN": {"distance_along_it_angstrom": [0.0, 0.43, 0.9, 1.34, 1.77, 2.17, 2.6], "uncorrected_energy_eV": [0.0, 0.02, 0.16, -0.17, -0.5, -0.63, -0.66], "lengths_angstrom": {"As5–F243": [3.11, 3.04, 2.93, 3.1, 3.24, 3.3, 3.38], "As5–H244": [2.16, 2.08, 1.75, 1.54, 1.51, 1.51, 1.51], "F243–H244": [0.98, 1.0, 1.25, 1.77, 2.23, 2.6, 2.86]}}}, "hydrogen's_vibrations_in_r²SCAN": {"moving_atoms_with_all_others_held": ["H244"], "harmonic_modes_per_cm": {"start": [593, 755, 2727], "top": ["779i", 825, 1094], "end": [471, 611, 2183]}, "zero_point_energy_to_add_eV": {"barrier": {"H": -0.134, "D": -0.095}, "reverse_barrier": {"H": -0.084, "D": -0.059}, "reaction_energy": {"H": -0.05, "D": -0.036}}}, "electrons_in_HSE06": {"gap of GaAs, eV": 1.25, "start": {"iao_charges": {"F243": -0.39, "H244": 0.43, "As5": -0.22}, "hirshfeld_spins": {"As3": 0.57, "As6": 0.18}}, "top": {"iao_charges": {"F243": -0.49, "H244": 0.26, "As5": -0.13}, "hirshfeld_spins": {"As3": 0.58, "As6": 0.17}}, "end": {"iao_charges": {"F243": -0.61, "H244": -0.03, "As5": 0.18}, "hirshfeld_spins": {"As3": 0.58, "As6": 0.17}}}, "ends_in_HSE06": {"start": [{"atom": "F243", "bonds_angstrom": {"H244": 0.968, "Al153": 2.049}, "bond_angles_degrees": [107.8]}, {"atom": "H244", "bonds_angstrom": {"F243": 0.968}}, {"atom": "As5", "bonds_angstrom": {"As4": 2.458, "Ga14": 2.48, "Ga13": 2.603}, "bond_angles_degrees": [98.0, 104.4, 108.9]}], "end": [{"atom": "F243", "bonds_angstrom": {"Al153": 1.727}}, {"atom": "H244", "bonds_angstrom": {"As5": 1.51}}, {"atom": "As5", "bonds_angstrom": {"H244": 1.51, "As4": 2.446, "Ga14": 2.529, "Ga13": 2.541}, "bond_angles_degrees": [100.1, 107.2, 107.5, 107.7, 108.9, 123.0]}]}, "near_atoms_in_HSE06_angstrom": {"start": {"H244": [0.0, 0.51, 0.01], "F243": [0.34, 1.4, -0.16], "As5": [-0.26, -1.47, 0.92], "O130": [-0.65, 0.18, -2.09], "Al153": [0.02, 1.82, -2.14], "Ga13": [-1.48, 0.49, 2.12], "Al179": [0.06, -1.62, -2.31], "O240": [1.94, -1.69, -1.87], "Al209": [-2.42, -0.35, -2.28], "O235": [-1.76, -1.99, -2.04], "O202": [1.74, 2.25, -2.15], "O143": [-1.18, 3.15, -1.6], "Ga14": [1.54, -2.32, 2.41], "As2": [-3.28, 1.48, 0.69], "As4": [-2.04, -3.15, 1.11], "As6": [3.28, 2.02, 0.58], "As21": [0.14, 1.92, 3.38], "Al211": [1.91, -3.3, -1.0], "O198": [0.25, -3.54, -1.78], "Ga16": [1.6, 3.39, 1.94], "Al224": [-2.12, -3.52, -1.25], "As18": [-2.78, -0.88, 3.69], "As23": [0.23, -3.78, 3.83]}, "top, those over 0.1 Å from the start": {"H244": [0.0, 0.0, 0.0], "F243": [0.33, 1.19, -0.26], "As5": [-0.29, -1.33, 1.09], "O130": [-0.64, 0.09, -2.2], "Al153": [0.06, 1.72, -2.01], "Ga13": [-1.53, 0.6, 2.18], "Al179": [0.06, -1.67, -2.42]}, "end, those over 0.1 Å from the start": {"H244": [-0.06, -1.28, -0.17], "F243": [0.29, 1.57, -0.15], "As5": [-0.41, -1.43, 1.29], "Al153": [0.08, 1.76, -1.86], "Ga13": [-1.57, 0.69, 2.07], "Al179": [0.09, -1.63, -2.41], "Ga14": [1.61, -2.41, 2.45], "As2": [-3.39, 1.52, 0.67]}}, "run_times": ["r²SCAN relaxation in our DFT code (242 atoms): 146 s on 16 vCPUs (AMD EPYC).", "r²SCAN single point with a search for lower states in our DFT code, 6 runs (241 to 243 atoms): 100 to 416 s each on 32 vCPUs (AMD EPYC, AMD EPYC 9755, Intel Xeon).", "sketches of the reaction's routes from a model of springs: 5 s on 2 vCPUs (AMD EPYC).", "searches for saddles and their ends with a learned potential, and not DFT (243 atoms): 23 s on one shared H100.", "r²SCAN single point in our DFT code, 2 runs (243 atoms): 410 to 411 s each on 16 vCPUs (Intel Xeon Platinum 8375C).", "r²SCAN relaxation of a reaction's end in our DFT code, 6 runs (241 to 243 atoms): 230 to 1,333 s each on 16 vCPUs (AMD EPYC, Intel Xeon, Intel Xeon 6975P-C).", "search of the reaction's routes with the learned potential PET-MAD (243 atoms): 828 s on 16 vCPUs (AMD EPYC).", "r²SCAN elastic band in our DFT code (243 atoms): 3,434 s on 32 vCPUs (Intel Xeon).", "HSE06 relaxation in our DFT code (242 atoms): 32 s on one H200.", "HSE06 single point with a search for lower states in our DFT code (242 atoms): 48 s on one H200.", "HSE06 relaxation of a reaction's end in our DFT code (243 atoms): 488 s on 32 vCPUs (AMD EPYC).", "HSE06 relaxation of a reaction's end in our DFT code, 3 runs (241 to 243 atoms): 25 to 52 s each on one H100.", "HSE06 elastic band in our DFT code (243 atoms): 211 s on one H100.", "HSE06 single point with a search for lower states in our DFT code, 5 runs (241 to 243 atoms): 48 to 63 s each on one H100.", "HISS single point with a search for lower states in our DFT code, 5 runs (241 to 243 atoms): 63 to 83 s each on one H100.", "HISS single point with a search for lower states in our DFT code (242 atoms): 74 s on one H200.", "RPBE single point with a search for lower states in our DFT code, 6 runs (241 to 243 atoms): 111 to 308 s each on 32 vCPUs (AMD EPYC, AMD EPYC 9755, Intel Xeon).", "r²SCAN+rVV10 single point with a search for lower states in our DFT code, 6 runs (241 to 243 atoms): 139 to 491 s each on 32 vCPUs (AMD EPYC, AMD EPYC 9755, Intel Xeon).", "LC-ωPBE single point with a search for lower states in our DFT code, 5 runs (241 to 243 atoms): 109 to 149 s each on one H100.", "LC-ωPBE single point with a search for lower states in our DFT code (242 atoms): 105 s on one H200.", "r²SCAN displacements of hydrogen in our DFT code, 3 runs (243 atoms): 1,095 to 1,278 s each on 16 vCPUs (AMD EPYC 9755, Intel Xeon)."]}